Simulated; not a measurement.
{"series": "recombinative desorption, as the cover of the other sites changes (reaction: Cl* + H* → HCl(g); crystal: Si; face: (001)-2×1; at facing atoms of two dimer rows (Si–Cl and Si–H))", "what_changes": "the cover of the other sites", "about": "These values are gathered from the members' own records, and the series may have further members that aren't given here. A pair of members is compared in the methods that have both. The methods disagree on it if two put it in opposite orders, each by more than any stated margin, and it's otherwise too close to tell if one is within that margin. Signs are counted likewise. A percentage is null where the mean size is within the margin. Agreement between methods doesn't show that they're right.", "quantities": [{"quantity": "the reaction energy, in eV", "methods_and_checks": ["Plane-wave PAW DFT on slabs in the DFT code, with no zero-point terms. A learned potential proposed the structures, r²SCAN+rVV10 converged them, and any other method is a single point on those. This sort of step missed our check against measurements. Against 6 measured barriers to the desorption of H₂ from Si, Ge and diamond, and of HCl and HBr from Ge, with zero-point terms added and the lowest of our mechanisms for each, r²SCAN+rVV10 was off by 0.33 eV on average (15% of their mean size), and too high in 4. On the same structures the error was 0.34 eV (15%) in HSE06-D3(BJ), 0.43 eV (19%) in rev-vdW-DF2, 0.49 eV (21%) in RPBE. Of 8 differences over 0.3 eV between those cases, r²SCAN+rVV10 had the right sign in 8, and was off by 0.63 eV (39%) on average. Most of the references rest on desorption peaks with an assumed prefactor, and are uncertain by about 15%. The largest misses, on diamond, are each for one mechanism. RPBE has no dispersion term, so can put a state that dispersion binds, as it does a large adsorbed molecule, far too high. The methods' agreement is therefore also counted without it."], "members": [{"member": "H", "note": "Its own record lists a doubt.", "r²SCAN+rVV10": 3.19, "HSE06-D3(BJ)": 3.18, "rev-vdW-DF2": 3.15, "RPBE": 2.8, "ωB97M-V": 3.54}, {"member": "none", "note": "Its own record lists a doubt.", "r²SCAN+rVV10": 2.75, "HSE06-D3(BJ)": 2.6, "rev-vdW-DF2": 2.28, "RPBE": 1.94}], "agreement": {"margin": 0.03, "all methods but RPBE": {"on_each_member's_sign": {"agree": 2, "disagree": 0}, "on_each_pair's_order": {"agree": 1, "disagree": 0}}, "all methods": {"on_each_member's_sign": {"agree": 2, "disagree": 0}, "on_each_pair's_order": {"agree": 1, "disagree": 0}}, "HSE06-D3(BJ) against r²SCAN+rVV10": {"on_each_member's_sign": {"agree": 2, "disagree": 0}, "on_each_pair's_order": {"agree": 1, "disagree": 0}, "mean_difference": -0.08, "mean_absolute_difference_as_percent_of_the_mean_size": 2.7, "mean_absolute_difference_in_changes_between_members_as_percent_of_their_mean_size": 31.8}, "rev-vdW-DF2 against r²SCAN+rVV10": {"on_each_member's_sign": {"agree": 2, "disagree": 0}, "on_each_pair's_order": {"agree": 1, "disagree": 0}, "mean_difference": -0.255, "mean_absolute_difference_as_percent_of_the_mean_size": 8.6, "mean_absolute_difference_in_changes_between_members_as_percent_of_their_mean_size": 97.7}, "RPBE against r²SCAN+rVV10": {"on_each_member's_sign": {"agree": 2, "disagree": 0}, "on_each_pair's_order": {"agree": 1, "disagree": 0}, "mean_difference": -0.6, "mean_absolute_difference_as_percent_of_the_mean_size": 20.2, "mean_absolute_difference_in_changes_between_members_as_percent_of_their_mean_size": 95.5}}}]}